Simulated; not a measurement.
{"material": "amorphous Sr₀.₆Ti₀.₄O₁.₀₂N₀.₂₅ on 4H-SiC", "family": "amorphous insulators on GaN and silicon carbide", "design": {"channel": "4H-SiC", "host": "Sr", "guest": "Ti", "share": 0.4, "nitrogen": 0.2}, "what": "one periodic stack of amorphous Sr₀.₆Ti₀.₄O₁.₀₂N₀.₂₅ and 4H-SiC(0001), with two interfaces", "formula": "Sr27Ti18C120H24N14O54Si120", "method": "Quenched from the melt with the learned potential PET-MAD, and partly relaxed in r²SCAN with the channel's inner planes held. The barriers use this stack's line-up, HSE06 edges for the channel, and dielectric-dependent PBE0 edges for the vibrating glass. The channel is two mirrored halves, whose backs are capped with hydrogen and face each other across a gap.", "check_against_measurements": {"summary": "Barriers for holes were compared with 18 photoemission values from three groups, mostly of simple oxides on GaN. A change of insulator within one group's values was 0.63 eV off, against 1.03 eV for predicting no change, but among the metal oxides alone it was hardly better than predicting no change. Barriers for electrons failed the same check (1.6 eV off, no better than no change), and oxynitrides, the interface's own dipole and the other properties are unchecked.", "properties": {"barrier for holes": {"bar": "missed, with an error in a change of 0.63 eV, where 0.5 was allowed and predicting no change gives 1.03", "least_change_taken_as_resolved": "0.65 eV"}}, "failed": {"barrier for electrons": "an error in a change of 1.63 eV, against a bar of 0.50 and 1.60 for predicting no change"}}, "known_limit": "Against 12 measured cases on GaN and SiC, ten of this method's conduction edges were within about 0.8 eV, as often high as low. MgO's was about 3 eV too low, and that of an oxide of Al and Ti 1.5 eV too high. So a change in the barrier for electrons between insulators was no better than predicting none.", "caveats": ["By our own rule, a cell is partly crystallised if its cations' strongest Bragg peak is over half a perfect crystal's. Glassy ones have 0.15 to 0.4 of it, and some lie between.", "The hybrid's gaps of these glasses can miss those of real films by about 2 eV either way. Silica's is 9.9 eV against a measured 8.9 (Afanas'ev and Stesmans, 2000), and MgO's barriers on GaN are 2.3 eV for holes and 0.1 for electrons, against a measured 1.2 and 2.8 (Supardan and colleagues, 2019)."], "quench_ps": 13.8, "partly_crystallised": false, "strongest_bragg_peak_of_the_cations": 0.29, "barriers_ev": {"electrons": -0.266, "holes": 1.851}, "r2scan_gap_at_one_k_point_ev": 1.53, "largest_force_left_ev_angstrom": 0.863, "structure_from_learned_potential": {"lattice_angstrom": [[9.228, 5.328, 0.0], [-9.228, 5.328, 0.0], [0.0, 0.0, 49.023]], "sites_fractional": [["Si", 0.9929, 0.4974, 0.5589], ["Si", 0.1653, 0.8396, 0.5599], ["Si", 0.9994, 0.0238, 0.5561], ["Si", 0.1462, 0.3142, 0.5566], ["Si", 0.3201, 0.6623, 0.5613], ["Si", 0.3328, 0.1709, 0.5597], ["Si", 0.4969, 0.5069, 0.5604], ["Si", 0.6751, 0.8453, 0.5588], ["Si", 0.4949, 0.9929, 0.5615], ["Si", 0.6711, 0.3387, 0.5609], ["Si", 0.8326, 0.6713, 0.5616], ["Si", 0.8566, 0.169, 0.5577], ["C", 0.1601, 0.669, 0.5471], ["C", 0.3348, 0.0032, 0.5471], ["C", 0.1729, 0.1688, 0.5431], ["C", 0.322, 0.4944, 0.5482], ["C", 0.4952, 0.8278, 0.5476], ["C", 0.5025, 0.3377, 0.5478], ["C", 0.6669, 0.6714, 0.5473], ["C", 0.8314, 0.0017, 0.5422], ["C", 0.6723, 0.1661, 0.5503], ["C", 0.8316, 0.5042, 0.5464], ["C", 0.9986, 0.8438, 0.5486], ["C", 0.9994, 0.3409, 0.5434], ["Si", 0.1657, 0.6672, 0.5082], ["Si", 0.3336, 0.0004, 0.5083], ["Si", 0.1681, 0.1669, 0.506], ["Si", 0.3311, 0.499, 0.5084], ["Si", 0.4986, 0.8318, 0.5086], ["Si", 0.5008, 0.3344, 0.5085], ["Si", 0.6669, 0.6673, 0.5084], ["Si", 0.8326, 0.9998, 0.5056], ["Si", 0.668, 0.1663, 0.509], ["Si", 0.8325, 0.5007, 0.508], ["Si", 0.9995, 0.8353, 0.5085], ["Si", 0.9998, 0.3349, 0.5062], ["C", 0.1667, 0.5, 0.4949], ["C", 0.3333, 0.8333, 0.4949], ["C", 0.1667, 1.0, 0.4949], ["C", 0.3333, 0.3333, 0.4949], ["C", 0.5, 0.6667, 0.4949], ["C", 0.5, 0.1667, 0.4949], ["C", 0.6667, 0.5, 0.4949], ["C", 0.8333, 0.8333, 0.4949], ["C", 0.6667, 1.0, 0.4949], ["C", 0.8333, 0.3333, 0.4949], ["C", 0.0, 0.6667, 0.4949], ["C", 0.0, 0.1667, 0.4949], ["Si", 0.1667, 0.5, 0.4563], ["Si", 0.3333, 0.8333, 0.4563], ["Si", 0.1667, 1.0, 0.4563], ["Si", 0.3333, 0.3333, 0.4563], ["Si", 0.5, 0.6667, 0.4563], ["Si", 0.5, 0.1667, 0.4563], ["Si", 0.6667, 0.5, 0.4563], ["Si", 0.8333, 0.8333, 0.4563], ["Si", 0.6667, 1.0, 0.4563], ["Si", 0.8333, 0.3333, 0.4563], ["Si", 0.0, 0.6667, 0.4563], ["Si", 0.0, 0.1667, 0.4563], ["C", 0.1667, 0.6667, 0.4434], ["C", 0.3333, 0.0, 0.4434], ["C", 0.1667, 0.1667, 0.4434], ["C", 0.3333, 0.5, 0.4434], ["C", 0.5, 0.8333, 0.4434], ["C", 0.5, 0.3333, 0.4434], ["C", 0.6667, 0.6667, 0.4434], ["C", 0.8333, 0.0, 0.4434], ["C", 0.6667, 0.1667, 0.4434], ["C", 0.8333, 0.5, 0.4434], ["C", 0.0, 0.8333, 0.4434], ["C", 0.0, 0.3333, 0.4434], ["Si", 0.1667, 0.6667, 0.4049], ["Si", 0.3333, 0.0, 0.4049], ["Si", 0.1667, 0.1667, 0.4049], ["Si", 0.3333, 0.5, 0.4049], ["Si", 0.5, 0.8333, 0.4049], ["Si", 0.5, 0.3333, 0.4049], ["Si", 0.6667, 0.6667, 0.4049], ["Si", 0.8333, 0.0, 0.4049], ["Si", 0.6667, 0.1667, 0.4049], ["Si", 0.8333, 0.5, 0.4049], ["Si", 0.0, 0.8333, 0.4049], ["Si", 0.0, 0.3333, 0.4049], ["C", 1.0, 0.5, 0.3922], ["C", 0.1667, 0.8333, 0.3922], ["C", 0.0, 0.0, 0.3922], ["C", 0.1667, 0.3333, 0.3922], ["C", 0.3333, 0.6667, 0.3922], ["C", 0.3333, 0.1667, 0.3922], ["C", 0.5, 0.5, 0.3922], ["C", 0.6667, 0.8333, 0.3922], ["C", 0.5, 1.0, 0.3922], ["C", 0.6667, 0.3333, 0.3922], ["C", 0.8333, 0.6667, 0.3922], ["C", 0.8333, 0.1667, 0.3922], ["Si", 1.0, 0.5, 0.3536], ["Si", 0.1667, 0.8333, 0.3536], ["Si", 0.0, 0.0, 0.3536], ["Si", 0.1667, 0.3333, 0.3536], ["Si", 0.3333, 0.6667, 0.3536], ["Si", 0.3333, 0.1667, 0.3536], ["Si", 0.5, 0.5, 0.3536], ["Si", 0.6667, 0.8333, 0.3536], ["Si", 0.5, 1.0, 0.3536], ["Si", 0.6667, 0.3333, 0.3536], ["Si", 0.8333, 0.6667, 0.3536], ["Si", 0.8333, 0.1667, 0.3536], ["C", 0.1667, 0.6667, 0.3407], ["C", 0.3333, 0.0, 0.3407], ["C", 0.1667, 0.1667, 0.3407], ["C", 0.3333, 0.5, 0.3407], ["C", 0.5, 0.8333, 0.3407], ["C", 0.5, 0.3333, 0.3407], ["C", 0.6667, 0.6667, 0.3407], ["C", 0.8333, 0.0, 0.3407], ["C", 0.6667, 0.1667, 0.3407], ["C", 0.8333, 0.5, 0.3407], ["C", 0.0, 0.8333, 0.3407], ["C", 0.0, 0.3333, 0.3407], ["H", 0.1667, 0.6667, 0.3189], ["H", 0.3333, 0.0, 0.3189], ["H", 0.1667, 0.1667, 0.3189], ["H", 0.3333, 0.5, 0.3189], ["H", 0.5, 0.8333, 0.3189], ["H", 0.5, 0.3333, 0.3189], ["H", 0.6667, 0.6667, 0.3189], ["H", 0.8333, 0.0, 0.3189], ["H", 0.6667, 0.1667, 0.3189], ["H", 0.8333, 0.5, 0.3189], ["H", 0.0, 0.8333, 0.3189], ["H", 0.0, 0.3333, 0.3189], ["Si", 0.0045, 0.5028, 0.999], ["Si", 0.1676, 0.8349, 0.9997], ["Si", 0.0004, 0.0051, 0.9997], ["Si", 0.1659, 0.3319, 0.0005], ["Si", 0.3338, 0.6698, 0.0001], ["Si", 0.3327, 0.1661, 0.0002], ["Si", 0.4987, 0.4975, 0.9984], ["Si", 0.667, 0.8334, 0.0007], ["Si", 0.5024, 0.0034, 0.9998], ["Si", 0.6661, 0.3371, 0.9988], ["Si", 0.8396, 0.6697, 0.9987], ["Si", 0.8317, 0.1703, 0.9981], ["C", 0.1685, 0.6697, 0.0132], ["C", 0.3345, 0.001, 0.0127], ["C", 0.1675, 0.1673, 0.0132], ["C", 0.334, 0.5013, 0.0121], ["C", 0.5017, 0.8356, 0.0128], ["C", 0.4984, 0.334, 0.0127], ["C", 0.6673, 0.6647, 0.0117], ["C", 0.8323, 0.0021, 0.0123], ["C", 0.6666, 0.1699, 0.0123], ["C", 0.8355, 0.5023, 0.0121], ["C", 0.0017, 0.8372, 0.0123], ["C", 0.0003, 0.3331, 0.0124], ["Si", 0.1668, 0.6671, 0.0513], ["Si", 0.3337, 0.0002, 0.0512], ["Si", 0.1667, 0.1667, 0.0515], ["Si", 0.3336, 0.5002, 0.051], ["Si", 0.5002, 0.8339, 0.0513], ["Si", 0.4998, 0.3338, 0.0511], ["Si", 0.6667, 0.6656, 0.0508], ["Si", 0.8332, 0.0007, 0.051], ["Si", 0.6668, 0.1674, 0.0509], ["Si", 0.8337, 0.5004, 0.0507], ["Si", 0.0002, 0.8337, 0.051], ["Si", 0.9997, 0.3331, 0.0509], ["C", 0.1667, 0.5, 0.0641], ["C", 0.3333, 0.8333, 0.0641], ["C", 0.1667, 1.0, 0.0641], ["C", 0.3333, 0.3333, 0.0641], ["C", 0.5, 0.6667, 0.0641], ["C", 0.5, 0.1667, 0.0641], ["C", 0.6667, 0.5, 0.0641], ["C", 0.8333, 0.8333, 0.0641], ["C", 0.6667, 1.0, 0.0641], ["C", 0.8333, 0.3333, 0.0641], ["C", 0.0, 0.6667, 0.0641], ["C", 0.0, 0.1667, 0.0641], ["Si", 0.1667, 0.5, 0.1027], ["Si", 0.3333, 0.8333, 0.1027], ["Si", 0.1667, 1.0, 0.1027], ["Si", 0.3333, 0.3333, 0.1027], ["Si", 0.5, 0.6667, 0.1027], ["Si", 0.5, 0.1667, 0.1027], ["Si", 0.6667, 0.5, 0.1027], ["Si", 0.8333, 0.8333, 0.1027], ["Si", 0.6667, 1.0, 0.1027], ["Si", 0.8333, 0.3333, 0.1027], ["Si", 0.0, 0.6667, 0.1027], ["Si", 0.0, 0.1667, 0.1027], ["C", 0.1667, 0.6667, 0.1156], ["C", 0.3333, 0.0, 0.1156], ["C", 0.1667, 0.1667, 0.1156], ["C", 0.3333, 0.5, 0.1156], ["C", 0.5, 0.8333, 0.1156], ["C", 0.5, 0.3333, 0.1156], ["C", 0.6667, 0.6667, 0.1156], ["C", 0.8333, 0.0, 0.1156], ["C", 0.6667, 0.1667, 0.1156], ["C", 0.8333, 0.5, 0.1156], ["C", 0.0, 0.8333, 0.1156], ["C", 0.0, 0.3333, 0.1156], ["Si", 0.1667, 0.6667, 0.1541], ["Si", 0.3333, 0.0, 0.1541], ["Si", 0.1667, 0.1667, 0.1541], ["Si", 0.3333, 0.5, 0.1541], ["Si", 0.5, 0.8333, 0.1541], ["Si", 0.5, 0.3333, 0.1541], ["Si", 0.6667, 0.6667, 0.1541], ["Si", 0.8333, 0.0, 0.1541], ["Si", 0.6667, 0.1667, 0.1541], ["Si", 0.8333, 0.5, 0.1541], ["Si", 0.0, 0.8333, 0.1541], ["Si", 0.0, 0.3333, 0.1541], ["C", 1.0, 0.5, 0.1668], ["C", 0.1667, 0.8333, 0.1668], ["C", 0.0, 0.0, 0.1668], ["C", 0.1667, 0.3333, 0.1668], ["C", 0.3333, 0.6667, 0.1668], ["C", 0.3333, 0.1667, 0.1668], ["C", 0.5, 0.5, 0.1668], ["C", 0.6667, 0.8333, 0.1668], ["C", 0.5, 1.0, 0.1668], ["C", 0.6667, 0.3333, 0.1668], ["C", 0.8333, 0.6667, 0.1668], ["C", 0.8333, 0.1667, 0.1668], ["Si", 1.0, 0.5, 0.2054], ["Si", 0.1667, 0.8333, 0.2054], ["Si", 0.0, 0.0, 0.2054], ["Si", 0.1667, 0.3333, 0.2054], ["Si", 0.3333, 0.6667, 0.2054], ["Si", 0.3333, 0.1667, 0.2054], ["Si", 0.5, 0.5, 0.2054], ["Si", 0.6667, 0.8333, 0.2054], ["Si", 0.5, 1.0, 0.2054], ["Si", 0.6667, 0.3333, 0.2054], ["Si", 0.8333, 0.6667, 0.2054], ["Si", 0.8333, 0.1667, 0.2054], ["C", 0.1667, 0.6667, 0.2183], ["C", 0.3333, 0.0, 0.2183], ["C", 0.1667, 0.1667, 0.2183], ["C", 0.3333, 0.5, 0.2183], ["C", 0.5, 0.8333, 0.2183], ["C", 0.5, 0.3333, 0.2183], ["C", 0.6667, 0.6667, 0.2183], ["C", 0.8333, 0.0, 0.2183], ["C", 0.6667, 0.1667, 0.2183], ["C", 0.8333, 0.5, 0.2183], ["C", 0.0, 0.8333, 0.2183], ["C", 0.0, 0.3333, 0.2183], ["H", 0.1667, 0.6667, 0.2401], ["H", 0.3333, 0.0, 0.2401], ["H", 0.1667, 0.1667, 0.2401], ["H", 0.3333, 0.5, 0.2401], ["H", 0.5, 0.8333, 0.2401], ["H", 0.5, 0.3333, 0.2401], ["H", 0.6667, 0.6667, 0.2401], ["H", 0.8333, 0.0, 0.2401], ["H", 0.6667, 0.1667, 0.2401], ["H", 0.8333, 0.5, 0.2401], ["H", 0.0, 0.8333, 0.2401], ["H", 0.0, 0.3333, 0.2401], ["O", 0.0892, 0.1744, 0.716], ["O", 0.0226, 0.1112, 0.7841], ["Sr", 0.2094, 0.1331, 0.7546], ["Sr", 0.5248, 0.743, 0.6165], ["O", 0.6195, 0.0473, 0.6706], ["Sr", 0.8085, 0.2232, 0.8286], ["Ti", 0.3204, 0.5075, 0.9484], ["O", 0.3215, 0.2736, 0.9198], ["O", 0.1381, 0.5471, 0.7356], ["O", 0.7603, 0.9518, 0.8205], ["N", 0.3793, 0.0876, 0.6975], ["Sr", 0.6456, 0.9606, 0.7253], ["O", 0.7568, 0.8739, 0.7578], ["O", 0.9708, 0.4593, 0.5918], ["O", 0.8179, 0.1027, 0.8787], ["O", 0.3062, 0.0827, 0.8014], ["N", 0.0046, 0.1729, 0.5817], ["N", 0.3526, 0.7895, 0.7066], ["O", 0.7178, 0.8972, 0.5903], ["Sr", 0.5648, 0.0088, 0.8891], ["O", 0.794, 0.2317, 0.7195], ["N", 0.0407, 0.2215, 0.9182], ["O", 0.0155, 0.5079, 0.9667], ["O", 0.769, 0.1325, 0.7775], ["O", 0.8225, 0.1722, 0.9654], ["Sr", 0.2795, 0.3397, 0.6893], ["O", 0.2935, 0.6543, 0.5948], ["Sr", 0.197, 0.6417, 0.8874], ["Sr", 0.4934, 0.8088, 0.8265], ["Ti", 0.8244, 0.0018, 0.7856], ["O", 0.1154, 0.2058, 0.6515], ["O", 0.3279, 0.1642, 0.9665], ["O", 0.4127, 0.7058, 0.7679], ["Sr", 0.1837, 0.2205, 0.8229], ["Ti", 0.3281, 0.6436, 0.733], ["O", 0.1816, 0.5132, 0.6739], ["O", 0.4917, 0.9901, 0.966], ["Ti", 0.2136, 0.7832, 0.6253], ["Sr", 0.2424, 0.8357, 0.7856], ["Sr", 0.8159, 0.0036, 0.9346], ["O", 0.7808, 0.5454, 0.7117], ["O", 0.3091, 0.1779, 0.5921], ["Ti", 0.6032, 0.4679, 0.82], ["Ti", 0.4635, 0.1698, 0.8248], ["O", 0.1661, 0.8454, 0.5935], ["Sr", 0.8036, 0.8576, 0.8639], ["Sr", 0.6476, 0.2526, 0.7611], ["O", 0.6909, 0.605, 0.8453], ["N", 0.0784, 0.3823, 0.8565], ["Sr", 0.0779, 0.9725, 0.6907], ["Ti", 0.3604, 0.6597, 0.6756], ["Sr", 0.4983, 0.5413, 0.8839], ["Ti", 0.4157, 0.5345, 0.7804], ["Ti", 0.6763, 0.6691, 0.9501], ["Ti", 0.4245, 0.0066, 0.6664], ["Sr", 0.9004, 0.1419, 0.6823], ["Sr", 0.1445, 0.4249, 0.623], ["Sr", 0.0102, 0.3048, 0.7528], ["O", 0.0533, 0.6207, 0.635], ["Sr", 0.8159, 0.6931, 0.7508], ["N", 0.8485, 0.6867, 0.9631], ["Sr", 0.6732, 0.134, 0.6185], ["O", 0.218, 0.6969, 0.8303], ["O", 0.49, 0.1577, 0.6443], ["O", 0.3237, 0.5021, 0.8143], ["Ti", 0.4905, 0.2808, 0.9431], ["N", 0.588, 0.5343, 0.7849], ["O", 0.667, 0.8234, 0.9669], ["O", 0.0109, 0.6601, 0.914], ["N", 0.8425, 0.6624, 0.5963], ["Ti", 0.1473, 0.1663, 0.939], ["O", 0.0151, 0.4162, 0.8], ["Sr", 0.6663, 0.3035, 0.6882], ["O", 0.4449, 0.0089, 0.7538], ["O", 0.007, 0.0274, 0.9667], ["Ti", 0.8581, 0.5296, 0.6152], ["O", 0.4335, 0.3137, 0.8411], ["O", 0.8237, 0.8919, 0.6872], ["O", 0.4806, 0.9725, 0.5943], ["O", 0.5402, 0.2166, 0.9123], ["O", 0.3172, 0.5429, 0.9137], ["O", 0.7443, 0.4779, 0.647], ["O", 0.7034, 0.7191, 0.9149], ["O", 0.0783, 0.097, 0.8645], ["Ti", 0.0172, 0.2141, 0.8806], ["O", 0.4287, 0.5927, 0.7082], ["Sr", 0.282, 0.0762, 0.8901], ["Sr", 0.0947, 0.0291, 0.6179], ["N", 0.6386, 0.3119, 0.8111], ["O", 0.2979, 0.4019, 0.7567], ["O", 0.2065, 0.9126, 0.6491], ["O", 0.1803, 0.3309, 0.9665], ["N", 0.1733, 0.8343, 0.9643], ["Sr", 0.4929, 0.358, 0.6227], ["Sr", 0.6872, 0.6468, 0.6788], ["Sr", 0.0351, 0.6113, 0.6994], ["O", 0.0809, 0.9691, 0.9211], ["O", 0.4897, 0.5261, 0.5929], ["O", 0.5349, 0.7775, 0.8703], ["O", 0.3724, 0.7982, 0.648], ["N", 0.6476, 0.3354, 0.9645], ["N", 0.4949, 0.4989, 0.9614], ["Sr", 0.8525, 0.3763, 0.9352], ["O", 0.6826, 0.3484, 0.5948], ["Ti", 0.0206, 0.7867, 0.9386], ["O", 0.4971, 0.0425, 0.844], ["Ti", 0.3359, 0.8407, 0.9486], ["Ti", 0.3234, 0.9379, 0.7242], ["Ti", 0.1496, 0.5025, 0.8254], ["N", 0.1316, 0.8639, 0.7352], ["N", 0.3374, 0.6741, 0.9646], ["O", 0.3351, 0.8719, 0.912], ["O", 0.4526, 0.5779, 0.6552]]}, "structure_after_r2scan": {"lattice_angstrom": [[9.228, 5.328, 0.0], [-9.228, 5.328, 0.0], [0.0, 0.0, 49.023]], "sites_fractional": [["Si", 0.9932, 0.4949, 0.5584], ["Si", 0.1651, 0.8354, 0.5596], ["Si", 0.9987, 0.0226, 0.5559], ["Si", 0.146, 0.3131, 0.5559], ["Si", 0.3216, 0.6621, 0.5612], ["Si", 0.3311, 0.1682, 0.5597], ["Si", 0.4955, 0.5046, 0.5604], ["Si", 0.6742, 0.8457, 0.5592], ["Si", 0.4926, 0.9917, 0.5618], ["Si", 0.6707, 0.3368, 0.5605], ["Si", 0.8318, 0.6689, 0.5624], ["Si", 0.8562, 0.1679, 0.557], ["C", 0.1606, 0.6664, 0.5469], ["C", 0.3333, 0.0012, 0.5471], ["C", 0.1726, 0.1672, 0.543], ["C", 0.3221, 0.494, 0.5482], ["C", 0.495, 0.828, 0.5478], ["C", 0.5015, 0.336, 0.548], ["C", 0.6664, 0.6708, 0.5479], ["C", 0.8301, 0.9993, 0.5421], ["C", 0.6707, 0.1642, 0.5503], ["C", 0.8317, 0.503, 0.5465], ["C", 0.9981, 0.8417, 0.5492], ["C", 0.9992, 0.3397, 0.5429], ["Si", 0.1659, 0.6666, 0.5081], ["Si", 0.3336, 0.0001, 0.5083], ["Si", 0.1683, 0.1666, 0.506], ["Si", 0.3306, 0.4986, 0.5084], ["Si", 0.4985, 0.8316, 0.5086], ["Si", 0.5007, 0.334, 0.5086], ["Si", 0.667, 0.6672, 0.5087], ["Si", 0.8324, 0.9994, 0.5056], ["Si", 0.668, 0.1658, 0.5089], ["Si", 0.8326, 0.5008, 0.5081], ["Si", 0.9993, 0.8353, 0.5085], ["Si", 0.9998, 0.3348, 0.5059], ["C", 0.1667, 0.5, 0.4949], ["C", 0.3333, 0.8333, 0.4949], ["C", 0.1667, 1.0, 0.4949], ["C", 0.3333, 0.3333, 0.4949], ["C", 0.5, 0.6667, 0.4949], ["C", 0.5, 0.1667, 0.4949], ["C", 0.6667, 0.5, 0.4949], ["C", 0.8333, 0.8333, 0.4949], ["C", 0.6667, 1.0, 0.4949], ["C", 0.8333, 0.3333, 0.4949], ["C", 0.0, 0.6667, 0.4949], ["C", 0.0, 0.1667, 0.4949], ["Si", 0.1667, 0.5, 0.4563], ["Si", 0.3333, 0.8333, 0.4563], ["Si", 0.1667, 1.0, 0.4563], ["Si", 0.3333, 0.3333, 0.4563], ["Si", 0.5, 0.6667, 0.4563], ["Si", 0.5, 0.1667, 0.4563], ["Si", 0.6667, 0.5, 0.4563], ["Si", 0.8333, 0.8333, 0.4563], ["Si", 0.6667, 1.0, 0.4563], ["Si", 0.8333, 0.3333, 0.4563], ["Si", 0.0, 0.6667, 0.4563], ["Si", 0.0, 0.1667, 0.4563], ["C", 0.1667, 0.6667, 0.4434], ["C", 0.3333, 0.0, 0.4434], ["C", 0.1667, 0.1667, 0.4434], ["C", 0.3333, 0.5, 0.4434], ["C", 0.5, 0.8333, 0.4434], ["C", 0.5, 0.3333, 0.4434], ["C", 0.6667, 0.6667, 0.4434], ["C", 0.8333, 0.0, 0.4434], ["C", 0.6667, 0.1667, 0.4434], ["C", 0.8333, 0.5, 0.4434], ["C", 0.0, 0.8333, 0.4434], ["C", 0.0, 0.3333, 0.4434], ["Si", 0.1667, 0.6667, 0.4049], ["Si", 0.3333, 0.0, 0.4049], ["Si", 0.1667, 0.1667, 0.4049], ["Si", 0.3333, 0.5, 0.4049], ["Si", 0.5, 0.8333, 0.4049], ["Si", 0.5, 0.3333, 0.4049], ["Si", 0.6667, 0.6667, 0.4049], ["Si", 0.8333, 0.0, 0.4049], ["Si", 0.6667, 0.1667, 0.4049], ["Si", 0.8333, 0.5, 0.4049], ["Si", 0.0, 0.8333, 0.4049], ["Si", 0.0, 0.3333, 0.4049], ["C", 1.0, 0.5, 0.3922], ["C", 0.1667, 0.8333, 0.3922], ["C", 0.0, 0.0, 0.3922], ["C", 0.1667, 0.3333, 0.3922], ["C", 0.3333, 0.6667, 0.3922], ["C", 0.3333, 0.1667, 0.3922], ["C", 0.5, 0.5, 0.3922], ["C", 0.6667, 0.8333, 0.3922], ["C", 0.5, 1.0, 0.3922], ["C", 0.6667, 0.3333, 0.3922], ["C", 0.8333, 0.6667, 0.3922], ["C", 0.8333, 0.1667, 0.3922], ["Si", 1.0, 0.5, 0.3536], ["Si", 0.1667, 0.8333, 0.3536], ["Si", 0.0, 0.0, 0.3536], ["Si", 0.1667, 0.3333, 0.3536], ["Si", 0.3333, 0.6667, 0.3536], ["Si", 0.3333, 0.1667, 0.3536], ["Si", 0.5, 0.5, 0.3536], ["Si", 0.6667, 0.8333, 0.3536], ["Si", 0.5, 1.0, 0.3536], ["Si", 0.6667, 0.3333, 0.3536], ["Si", 0.8333, 0.6667, 0.3536], ["Si", 0.8333, 0.1667, 0.3536], ["C", 0.1667, 0.6667, 0.3407], ["C", 0.3333, 0.0, 0.3407], ["C", 0.1667, 0.1667, 0.3407], ["C", 0.3333, 0.5, 0.3407], ["C", 0.5, 0.8333, 0.3407], ["C", 0.5, 0.3333, 0.3407], ["C", 0.6667, 0.6667, 0.3407], ["C", 0.8333, 0.0, 0.3407], ["C", 0.6667, 0.1667, 0.3407], ["C", 0.8333, 0.5, 0.3407], ["C", 0.0, 0.8333, 0.3407], ["C", 0.0, 0.3333, 0.3407], ["H", 0.1667, 0.6667, 0.3189], ["H", 0.3333, 0.0, 0.3189], ["H", 0.1667, 0.1667, 0.3189], ["H", 0.3333, 0.5, 0.3189], ["H", 0.5, 0.8333, 0.3189], ["H", 0.5, 0.3333, 0.3189], ["H", 0.6667, 0.6667, 0.3189], ["H", 0.8333, 0.0, 0.3189], ["H", 0.6667, 0.1667, 0.3189], ["H", 0.8333, 0.5, 0.3189], ["H", 0.0, 0.8333, 0.3189], ["H", 0.0, 0.3333, 0.3189], ["Si", 0.0034, 0.5016, 0.999], ["Si", 0.1678, 0.8333, 0.0002], ["Si", 0.0034, 0.0059, 0.0001], ["Si", 0.1667, 0.3314, 0.0007], ["Si", 0.3333, 0.6708, 0.0008], ["Si", 0.3317, 0.1659, 0.0014], ["Si", 0.4992, 0.501, 0.9994], ["Si", 0.6687, 0.8361, 0.0004], ["Si", 0.5009, 0.0057, 1.0], ["Si", 0.665, 0.3373, 0.9982], ["Si", 0.8409, 0.6706, 0.9994], ["Si", 0.8332, 0.1707, 0.9983], ["C", 0.1672, 0.6682, 0.0135], ["C", 0.3338, 0.0005, 0.0133], ["C", 0.1679, 0.1681, 0.0138], ["C", 0.3333, 0.502, 0.0125], ["C", 0.5025, 0.8381, 0.0124], ["C", 0.4989, 0.3352, 0.0126], ["C", 0.669, 0.6679, 0.0121], ["C", 0.8343, 0.0031, 0.0122], ["C", 0.6671, 0.1707, 0.0119], ["C", 0.8346, 0.5014, 0.0119], ["C", 0.0031, 0.8378, 0.0125], ["C", 0.0011, 0.3335, 0.0123], ["Si", 0.1664, 0.6667, 0.0514], ["Si", 0.3333, 0.9997, 0.0516], ["Si", 0.1666, 0.1668, 0.0518], ["Si", 0.333, 0.5001, 0.0513], ["Si", 0.5005, 0.8346, 0.0512], ["Si", 0.5001, 0.334, 0.0512], ["Si", 0.6672, 0.6663, 0.051], ["Si", 0.8335, 0.0008, 0.051], ["Si", 0.6668, 0.1676, 0.0508], ["Si", 0.8332, 0.4999, 0.0507], ["Si", 0.0006, 0.8339, 0.0512], ["Si", 0.9999, 0.3331, 0.0509], ["C", 0.1667, 0.5, 0.0641], ["C", 0.3333, 0.8333, 0.0641], ["C", 0.1667, 1.0, 0.0641], ["C", 0.3333, 0.3333, 0.0641], ["C", 0.5, 0.6667, 0.0641], ["C", 0.5, 0.1667, 0.0641], ["C", 0.6667, 0.5, 0.0641], ["C", 0.8333, 0.8333, 0.0641], ["C", 0.6667, 1.0, 0.0641], ["C", 0.8333, 0.3333, 0.0641], ["C", 0.0, 0.6667, 0.0641], ["C", 0.0, 0.1667, 0.0641], ["Si", 0.1667, 0.5, 0.1027], ["Si", 0.3333, 0.8333, 0.1027], ["Si", 0.1667, 1.0, 0.1027], ["Si", 0.3333, 0.3333, 0.1027], ["Si", 0.5, 0.6667, 0.1027], ["Si", 0.5, 0.1667, 0.1027], ["Si", 0.6667, 0.5, 0.1027], ["Si", 0.8333, 0.8333, 0.1027], ["Si", 0.6667, 1.0, 0.1027], ["Si", 0.8333, 0.3333, 0.1027], ["Si", 0.0, 0.6667, 0.1027], ["Si", 0.0, 0.1667, 0.1027], ["C", 0.1667, 0.6667, 0.1156], ["C", 0.3333, 0.0, 0.1156], ["C", 0.1667, 0.1667, 0.1156], ["C", 0.3333, 0.5, 0.1156], ["C", 0.5, 0.8333, 0.1156], ["C", 0.5, 0.3333, 0.1156], ["C", 0.6667, 0.6667, 0.1156], ["C", 0.8333, 0.0, 0.1156], ["C", 0.6667, 0.1667, 0.1156], ["C", 0.8333, 0.5, 0.1156], ["C", 0.0, 0.8333, 0.1156], ["C", 0.0, 0.3333, 0.1156], ["Si", 0.1667, 0.6667, 0.1541], ["Si", 0.3333, 0.0, 0.1541], ["Si", 0.1667, 0.1667, 0.1541], ["Si", 0.3333, 0.5, 0.1541], ["Si", 0.5, 0.8333, 0.1541], ["Si", 0.5, 0.3333, 0.1541], ["Si", 0.6667, 0.6667, 0.1541], ["Si", 0.8333, 0.0, 0.1541], ["Si", 0.6667, 0.1667, 0.1541], ["Si", 0.8333, 0.5, 0.1541], ["Si", 0.0, 0.8333, 0.1541], ["Si", 0.0, 0.3333, 0.1541], ["C", 1.0, 0.5, 0.1668], ["C", 0.1667, 0.8333, 0.1668], ["C", 0.0, 0.0, 0.1668], ["C", 0.1667, 0.3333, 0.1668], ["C", 0.3333, 0.6667, 0.1668], ["C", 0.3333, 0.1667, 0.1668], ["C", 0.5, 0.5, 0.1668], ["C", 0.6667, 0.8333, 0.1668], ["C", 0.5, 1.0, 0.1668], ["C", 0.6667, 0.3333, 0.1668], ["C", 0.8333, 0.6667, 0.1668], ["C", 0.8333, 0.1667, 0.1668], ["Si", 1.0, 0.5, 0.2054], ["Si", 0.1667, 0.8333, 0.2054], ["Si", 0.0, 0.0, 0.2054], ["Si", 0.1667, 0.3333, 0.2054], ["Si", 0.3333, 0.6667, 0.2054], ["Si", 0.3333, 0.1667, 0.2054], ["Si", 0.5, 0.5, 0.2054], ["Si", 0.6667, 0.8333, 0.2054], ["Si", 0.5, 1.0, 0.2054], ["Si", 0.6667, 0.3333, 0.2054], ["Si", 0.8333, 0.6667, 0.2054], ["Si", 0.8333, 0.1667, 0.2054], ["C", 0.1667, 0.6667, 0.2183], ["C", 0.3333, 0.0, 0.2183], ["C", 0.1667, 0.1667, 0.2183], ["C", 0.3333, 0.5, 0.2183], ["C", 0.5, 0.8333, 0.2183], ["C", 0.5, 0.3333, 0.2183], ["C", 0.6667, 0.6667, 0.2183], ["C", 0.8333, 0.0, 0.2183], ["C", 0.6667, 0.1667, 0.2183], ["C", 0.8333, 0.5, 0.2183], ["C", 0.0, 0.8333, 0.2183], ["C", 0.0, 0.3333, 0.2183], ["H", 0.1667, 0.6667, 0.2401], ["H", 0.3333, 0.0, 0.2401], ["H", 0.1667, 0.1667, 0.2401], ["H", 0.3333, 0.5, 0.2401], ["H", 0.5, 0.8333, 0.2401], ["H", 0.5, 0.3333, 0.2401], ["H", 0.6667, 0.6667, 0.2401], ["H", 0.8333, 0.0, 0.2401], ["H", 0.6667, 0.1667, 0.2401], ["H", 0.8333, 0.5, 0.2401], ["H", 0.0, 0.8333, 0.2401], ["H", 0.0, 0.3333, 0.2401], ["O", 0.0956, 0.1182, 0.7149], ["O", 0.0375, 0.0527, 0.7835], ["Sr", 0.2282, 0.0826, 0.7527], ["Sr", 0.5325, 0.7309, 0.6178], ["O", 0.6254, 0.0276, 0.662], ["Sr", 0.8174, 0.1692, 0.8294], ["Ti", 0.3246, 0.5071, 0.9506], ["O", 0.3578, 0.2469, 0.9202], ["O", 0.1412, 0.4779, 0.735], ["O", 0.7811, 0.9041, 0.8227], ["N", 0.3801, 0.0303, 0.6978], ["Sr", 0.6486, 0.8977, 0.7319], ["O", 0.7643, 0.8086, 0.7619], ["O", 0.9727, 0.4548, 0.5914], ["O", 0.8286, 0.0579, 0.8812], ["O", 0.3207, 0.0305, 0.8004], ["N", 0.0033, 0.1723, 0.5808], ["N", 0.3656, 0.7295, 0.7093], ["O", 0.7139, 0.8996, 0.5907], ["Sr", 0.567, 0.9465, 0.8888], ["O", 0.7894, 0.1669, 0.7199], ["N", 0.0744, 0.2096, 0.9167], ["O", 0.0113, 0.5052, 0.9666], ["O", 0.7749, 0.0674, 0.7776], ["O", 0.8278, 0.1726, 0.9654], ["Sr", 0.2626, 0.2853, 0.6838], ["O", 0.2972, 0.6548, 0.5953], ["Sr", 0.1883, 0.6038, 0.8879], ["Sr", 0.5078, 0.7516, 0.8258], ["Ti", 0.8406, 0.9465, 0.7876], ["O", 0.0849, 0.1663, 0.6493], ["O", 0.3233, 0.1551, 0.9679], ["O", 0.425, 0.6485, 0.7672], ["Sr", 0.1966, 0.1679, 0.8221], ["Ti", 0.3328, 0.5721, 0.7329], ["O", 0.1801, 0.4756, 0.6725], ["O", 0.4828, 0.0056, 0.9654], ["Ti", 0.2204, 0.7596, 0.6228], ["Sr", 0.2573, 0.7851, 0.7846], ["Sr", 0.8357, 0.0095, 0.9355], ["O", 0.7803, 0.485, 0.7154], ["O", 0.3069, 0.1713, 0.5923], ["Ti", 0.6103, 0.412, 0.8233], ["Ti", 0.4764, 0.1133, 0.8242], ["O", 0.1639, 0.83, 0.5931], ["Sr", 0.8122, 0.8091, 0.8674], ["Sr", 0.6619, 0.2005, 0.7609], ["O", 0.6968, 0.5447, 0.8491], ["N", 0.0787, 0.3409, 0.8562], ["Sr", 0.0694, 0.9107, 0.6918], ["Ti", 0.3606, 0.6205, 0.6749], ["Sr", 0.5016, 0.4995, 0.8896], ["Ti", 0.423, 0.4798, 0.7819], ["Ti", 0.6786, 0.6694, 0.951], ["Ti", 0.4224, 0.9897, 0.6627], ["Sr", 0.8729, 0.0723, 0.6804], ["Sr", 0.1368, 0.3999, 0.6214], ["Sr", 0.0158, 0.2377, 0.7514], ["O", 0.0584, 0.6084, 0.6347], ["Sr", 0.8212, 0.6292, 0.7545], ["N", 0.852, 0.6869, 0.9638], ["Sr", 0.687, 0.1299, 0.6156], ["O", 0.2267, 0.6474, 0.8281], ["O", 0.4876, 0.1667, 0.6495], ["O", 0.3294, 0.4461, 0.8155], ["Ti", 0.4918, 0.2089, 0.9437], ["N", 0.5955, 0.4855, 0.7889], ["O", 0.6721, 0.8292, 0.9665], ["O", 0.0065, 0.6406, 0.9136], ["N", 0.8401, 0.6584, 0.5976], ["Ti", 0.1699, 0.1498, 0.9399], ["O", 0.0214, 0.3582, 0.7991], ["Sr", 0.6697, 0.2567, 0.6882], ["O", 0.4539, 0.9582, 0.7532], ["O", 0.0181, 0.0282, 0.9669], ["Ti", 0.8609, 0.5223, 0.6149], ["O", 0.4406, 0.248, 0.8424], ["O", 0.8116, 0.8325, 0.6916], ["O", 0.4771, 0.9735, 0.5949], ["O", 0.5579, 0.1583, 0.9134], ["O", 0.3267, 0.5308, 0.9151], ["O", 0.7564, 0.4603, 0.6476], ["O", 0.7088, 0.7093, 0.9155], ["O", 0.0916, 0.0601, 0.8643], ["Ti", 0.0279, 0.1763, 0.8803], ["O", 0.4223, 0.5188, 0.7071], ["Sr", 0.293, 0.0464, 0.8895], ["Sr", 0.0927, 0.0009, 0.6162], ["N", 0.6519, 0.2609, 0.8119], ["O", 0.3079, 0.3441, 0.7584], ["O", 0.2234, 0.9016, 0.6465], ["O", 0.1857, 0.3278, 0.9667], ["N", 0.1745, 0.8258, 0.9646], ["Sr", 0.4999, 0.353, 0.6214], ["Sr", 0.6744, 0.5886, 0.6825], ["Sr", 0.0371, 0.5568, 0.702], ["O", 0.0953, 0.9547, 0.9223], ["O", 0.4839, 0.5185, 0.593], ["O", 0.5434, 0.7257, 0.8694], ["O", 0.3652, 0.7611, 0.6495], ["N", 0.6466, 0.3332, 0.9631], ["N", 0.4975, 0.5144, 0.9636], ["Sr", 0.852, 0.3657, 0.9348], ["O", 0.6865, 0.3461, 0.5945], ["Ti", 0.0199, 0.7675, 0.9391], ["O", 0.5147, 0.9866, 0.8422], ["Ti", 0.3357, 0.8348, 0.9482], ["Ti", 0.3321, 0.8803, 0.7233], ["Ti", 0.1553, 0.4518, 0.8245], ["N", 0.1401, 0.8039, 0.7349], ["N", 0.3386, 0.6781, 0.9652], ["O", 0.3298, 0.8418, 0.9108], ["O", 0.4565, 0.546, 0.6542]]}, "definitions": "The barrier for holes is the channel's valence edge less the insulator's, and that for electrons is the insulator's conduction edge less the channel's. By our own rule, the glass's valence edge passes over one filled level for every 20 anions, which in oxides usually puts it 0.2 to 0.7 eV under the highest, and with nitrogen can put it further. Its conduction edge passes over up to as many empty levels that are spread over fewer than ten atoms.", "run_times": ["r²SCAN and HSE06 on the channel's crystal (8 atoms): 8 s on 16 vCPUs (Intel Xeon).", "melt, quench and vibrations of the glass with PET-MAD, 6 runs (102 atoms): 1,226 to 2,129 s each on 4 vCPUs (AMD EPYC, Intel Xeon).", "r²SCAN relaxation of the glass in the DFT code, 6 runs (102 atoms): 245 to 1,221 s each on 16 vCPUs (Intel Xeon).", "levels of the glass in the DFT code, once with HSE06 and twice with dielectric-dependent PBE0, 6 runs (102 atoms): 461 to 1,799 s each on 16 vCPUs (Intel Xeon).", "melt and quench of the insulator on the channel with PET-MAD, 10 runs (281 atoms): 796 to 1,442 s each on 16 vCPUs (AMD EPYC, Intel Xeon).", "r²SCAN relaxation of the stack in the DFT code, 10 runs (377 atoms): 291 to 972 s each on 16 vCPUs (Intel Xeon)."]}